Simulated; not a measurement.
{"formula": "K4CeY3Te8", "space_group": "R-3m", "property": "relaxed structure and formation energy", "method": {"name": "r²SCAN+rVV10", "program": "dft", "known_error": "On compounds with a large volume per atom in our tests, it missed measured formation enthalpies by 0.06 eV per atom and volumes by 1.7% on average."}, "notes": ["A learned potential took the relaxation's first steps, and DFT finished it. No distortion of lower symmetry was looked for, except any that an order of spins or orbitals brings, so the crystal may be unstable against one.", "The hull is built from a list of measured and predicted phases of these elements, in the same method. Most of those were relaxed by a learned potential and then loosely by DFT, which in a few left the potential's cell as it was.", "In our tests the cohesive energies of 22 transition metals missed by 0.4 eV per atom on average, and a compound carries its elements' errors in proportion.", "A label such as K1 counts that element's sites, in the structure's order.", "The formation energy is relative to bcc K, fcc Ce, hcp Y (ferromagnetic in r²SCAN+rVV10, unlike the real metal; the moments lower that metal by about 40 meV per Y atom) and trigonal Te.", "Our list of phases has no other structure of this formula, so none was compared.", "r²SCAN leaves the 4f electron of trivalent Ce at the Fermi level, which can make an insulator a metal. A partly filled 4f shell has several states in r²SCAN, and a calculation can end in one that is up to 0.1 eV per atom above the lowest.", "r²SCAN+rVV10 can choose the wrong magnetic order, or give one to a crystal that really has none.", "The moment on Ce is the spin alone, without the orbital moment, which opposes the spin and is usually larger."], "caution": "Some of these results are doubtful; see the notes after them.", "values": {"formation_energy_eV_per_atom": -1.663, "energy_above_hull_meV_per_atom": 3, "cohesive_energy_eV_per_atom": 4.23, "band_gap_eV": 0.95, "density_g_per_cm3": 4.61, "volume_Å3_per_atom": 35.65, "magnetic_order": "ferromagnetic", "kind_of_order_is_decided_in_this_method": false, "net_moment_μB_per_formula_unit": 1.0, "dimensions_of_bonding": 3, "is_polar": false, "nearest_neighbours_Å": {"Y–Te": 3.1, "Ce–Te": 3.18, "K–Te": 3.44}, "neighbours": {"K1": "6 Te at 3.44 Å [KTe₆ octahedron, angles 80 to 100°]", "K2": "6 Te (2 at 3.50 and 4 at 3.51 Å) [KTe₆ octahedron, angles 80 to 100°]", "Ce": "6 Te at 3.18 Å [CeTe₆ octahedron, angles 87 to 93°]", "Y": "6 Te (4 at 3.10 and 2 at 3.11 Å) [YTe₆ octahedron, angles 87 to 93°]", "Te1": "3 Y at 3.11 Å and 3 K at 3.50 Å", "Te2": "2 Y at 3.10 Å, 1 Ce at 3.18 Å and 3 K (1 at 3.44 and 2 at 3.51 Å)"}, "lowest_mixture_of_other_formulas": [{"formula": "KYTe2", "space_group": "R-3m", "share_of_atoms": 0.75, "formation_energy_eV_per_atom": -1.666, "structure_is_from": "the Materials Project"}, {"formula": "KCeTe2", "space_group": "R-3m", "share_of_atoms": 0.25, "formation_energy_eV_per_atom": -1.666, "structure_is_by_analogy": true}], "energy_above_that_mixture_meV_per_atom": 3}, "structure": {"cell": {"a": 9.019, "c": 24.293}, "sites": [["K", "3a", 0, 0, 0], ["K", "9e", 0.5, 0, 0], ["Ce", "3b", 0, 0, 0.5], ["Y", "9d", 0.5, 0, 0.5], ["Te", "6c", 0, 0, 0.237], ["Te", "18h", 0.1627, 0.8373, 0.0952]], "relaxed_in": "r²SCAN+rVV10", "before_relaxation": {"source": "a calculated one from the Alexandria database", "space_group": "R-3m", "cell": {"a": 9.084, "c": 24.727}, "sites": [["K", "3a", 0, 0, 0], ["K", "9e", 0.5, 0, 0], ["Ce", "3b", 0, 0, 0.5], ["Y", "9d", 0.5, 0, 0.5], ["Te", "6c", 0, 0, 0.2359], ["Te", "18h", 0.1629, 0.8371, 0.0964]]}}, "notes_on_the_results": {"notes": ["Another state ties with parallel spins, which are shown by convention.", "Through its 6 Te, Ce shares edges with 6 Y. Through its 6 Te, Y shares edges with 2 Ce and 4 Y. That count leaves out K.", "The magnetic order is undecided, since the lowest states are too close to rank with confidence. The spins lie 9.0 Å or more apart and hardly couple, so they would be paramagnetic at all but the lowest temperatures.", "Whether the band gap is direct is left open, since the calculated cell is nearly 4 copies of a smaller one, whose bands it folds together. The calculation leaves out spin–orbit coupling, which may narrow its gap. In our tests on 257 tellurides, it took 0.2 eV off the gap in the median, and up to 0.6.", "Its bands and formation energy have no values with spin–orbit coupling, since the further runs for that didn't find the crystal's gap again, even without the coupling. In r²SCAN+rVV10 their gaps are 0.89 eV with it and 0.41 eV without it, on their own k-mesh.", "Beside the open 4f shell of trivalent Ce, the gap in r²SCAN+rVV10 usually opens at the 4f levels, and one of this size was typically a third of HSE06's in our tests."]}, "run_times": {"relaxation_and_ground_state": ["The learned potential PET-MAD, first guess at the structure, which DFT may not use (16 atoms): 16 s on 4 vCPUs (AMD EPYC).", "r²SCAN+rVV10 single point, 5 runs (16 atoms): from 52 s (25 k-points, light settings) to 2.8 min (16 k-points, spin-polarised) on 4 vCPUs (Intel Xeon), summing to 7.6 min.", "r²SCAN+rVV10 single point, 4 runs (spin-polarised): from 53 s (32 atoms, 16 k-points, light settings) to 78 s (32 atoms, 18 k-points, light settings) on 16 vCPUs (Intel Xeon), summing to 4.2 min.", "r²SCAN+rVV10 relaxation, 3 runs (spin-polarised): from 79 s (16 atoms, 4×4×4 k-mesh, 2 steps) to 9.7 min (32 atoms, 32 k-points, 2 steps) on 16 vCPUs (Intel Xeon), summing to 14 min.", "r²SCAN+rVV10 single point with band energies, 3 runs (16 atoms, spin-polarised): from 22 s (25 k-points, bands at 12 k-points) to 70 s (4×4×4 k-mesh, bands at 33 k-points) on 16 vCPUs, summing to 2.5 min.", "r²SCAN+rVV10+SOC single point with band energies (16 atoms, 25 k-points, bands at 12 k-points): 3.4 min on 16 vCPUs (Intel Xeon).", "Together these used 6.8 vCPU-hours."]}}